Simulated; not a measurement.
{"formula": "Ba2Zn3", "space_group": "Immm", "property": "electric field gradients and quadrupole couplings", "method": {"name": "r²SCAN", "program": "dft", "known_error": "In our tests on 74 crystals, 83 quadrupole couplings of various elements lay typically 10% from the measured ones, and within 25% four times in five, though small ones can be far off."}, "notes": ["The gradients are for atoms at rest. Vzz is the tensor's principal value of largest size. A coupling is the size of eQVzz/h, for the isotope's tabulated quadrupole moment Q (Stone, IAEA, INDC(NDS)-0833, 2021). A site's number counts its element's sites in the structure's order."], "caution": "Some of these results are doubtful; see the notes after them.", "structure": {"cell": {"a": 4.5, "b": 6.298, "c": 10.504}, "sites": [["Ba", "4i", 0, 0, 0.3243], ["Zn", "2b", 0, 0.5, 0.5], ["Zn", "4g", 0, 0.1996, 0]], "relaxed_in": "r²SCAN", "starting_structure": "a calculated one from the Alexandria database"}, "values": {"sites": {"Ba": {"Vzz_1e21_V_per_m2": -2.66, "asymmetry": 0.2, "isotope": "137Ba", "quadrupole_coupling_size_MHz": 15.2, "highest_NQR_line_MHz": 7.63}, "Zn1": {"Vzz_1e21_V_per_m2": 4.76, "asymmetry": 0.97, "Vzz_axis": "along c", "isotope": "67Zn", "quadrupole_coupling_size_MHz": 14.1, "highest_NQR_line_MHz": 3.74}, "Zn2": {"Vzz_1e21_V_per_m2": -3.82, "asymmetry": 0.94, "Vzz_axis": "along a", "isotope": "67Zn", "quadrupole_coupling_size_MHz": 11.3, "highest_NQR_line_MHz": 3.01}}}, "ground_state": {"method": "r²SCAN", "program": "dft", "energy_above_hull_meV_per_atom": 0, "magnetic_order": "none"}, "notes_on_the_results": {"notes": ["At Ba, a coarser mesh of k-points may change the gradient by up to a quarter, or by 0.04 × 10²¹ V/m² where it is small.", "Where the asymmetry is near 1, Vzz's sign and axis say little."]}, "run_times": {"this_property": ["r²SCAN single point with electric field gradients (5 atoms, 3,000 k-points): 15 s on 16 vCPUs (AMD EPYC).", "r²SCAN single point with electric field gradients (5 atoms, 1,176 k-points): 20 s on 4 vCPUs (AMD EPYC).", "Together these used 5.3 vCPU-minutes."]}}